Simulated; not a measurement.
{"layers_of": "N(CH3)2", "formula": "C2H6N", "series": "Only the coverage changes.", "face": "NiSi₂(111)", "about": "Part of a network of reactions for the thermal atomic layer deposition of NiSi2 on itself. The slab was cut from the crystal at rev-vdW-DF2's lattice (a = 5.437 Å), and is 10.9 Å thick, with its lowest 50% of atoms held and Si outermost. In rev-vdW-DF2 it had the lowest surface energy of 18 endings of 9 low-index faces that aren't polar, each in its smallest cell, at chemical potentials midway between those of the film's equilibria with its two neighbouring solids. In rev-vdW-DF2's tests of this slab with Cl, CO and an adatom, a finer k-mesh than the energies' moved an energy of adsorption by up to 0.02 eV (2.5%), a wider cell (where the site was the same) by 0.009 eV (1.1%), and more held layers by 0.01 eV (1.2%), where the percentages are of those energies' mean size.", "method": "Plane-wave PAW DFT in our DFT code. rev-vdW-DF2 made the structures and vibrations, from starts that learned potentials proposed, and r²SCAN+rVV10, optB88-vdW and RPBE are single points on those structures. optB88-vdW is close kin to rev-vdW-DF2, so their agreement shows little. RPBE has no dispersion, so it binds large fragments too weakly, to the slab and to each other. A star marks what is adsorbed. Energies are electronic, with no zero-point energy unless they say so. PET-MAD ran with D3 dispersion. The slab is Ni36Si72, with its lowest 54 atoms held, in a cell of 1.15 nm² by 27.5 Å, with a dipole correction. Its k-mesh is 2×2 shifted for structures and 3×3 shifted for energies, which are extrapolated from a Gaussian smearing of 0.2 eV. Each energy had a search for lower electronic states. rev-vdW-DF2's also tested for a magnet, and the other methods have spin only where it found one. Each layer is the lowest that was found with every copy whole and touching the slab, and with no atom of the slab over about 1.8 Å from its site. It has to repeat with the cell, so an order that doesn't fit is missed. Copies may not come within bonding distance, of about 1.25 single bonds, except by metal, Si or B atoms, or as bare P. Nothing here tests a layer against breaking up, or against a compound of the film.", "known_errors": ["Against 9 binding energies of H, O and small molecules on Ru, Rh and Ir, derived from measurements, the mean absolute error was 0.33 eV (29% of the mean size) in rev-vdW-DF2, 0.49 (43%) in r²SCAN+rVV10, 0.33 (29%) in optB88-vdW and 0.29 (25%) in RPBE. In rev-vdW-DF2, all of them were too strong. RPBE's error is mostly that of NH₃ and two alkanes, which it binds too weakly or not at all. In rev-vdW-DF2, 7 differences between them of over 0.2 eV (0.61 on average) were 25% off, and 100% had the right sign. So rev-vdW-DF2 missed our pass mark (0.2 eV and 25%, with differences under 50% off and 85% right in sign). Trends between faces are barely tested. No measured case had a halogen, a precursor or a large ligand, or was on Mo or a compound.", "Against the 7 densest layers seen in vacuum on Ru and Rh, the mean absolute error was 0.10 of a layer (17% of the mean size) in rev-vdW-DF2, 0.14 (23%) in r²SCAN+rVV10, 0.10 (17%) in optB88-vdW and 0.08 (14%) in RPBE. Ours end where one more molecule binds by under 30 kT, partly at assumed temperatures, and Cl's and Br's were 56% and 31% too dense in rev-vdW-DF2, though slow sticking may limit the measured ones. Against 2 measured falls of binding with coverage on Ru, the mean absolute error was 0.18 eV (41% of the mean size) in rev-vdW-DF2, 0.15 (34%) in r²SCAN+rVV10, 0.18 (40%) in optB88-vdW and 0.07 (16%) in RPBE. So rev-vdW-DF2 met our pass mark (20% in the layers, and 0.2 eV and 50% in the falls). No measured case was of a large ligand, or on Mo or a compound.", "For 42 random fragments and faces, a search twice as long from another seed differed by 0.010 eV a copy on average over 216 counts (4% of their mean change with coverage), and 0.24 at worst, where no atom of the slab had moved by over 0.8 Å. Where one had, it was 0.037 eV a copy on average over 69 counts (11% of their mean change with coverage), and 0.23 at worst.", "In 54 random cases with no spin in the narrower cells, VASP's r²SCAN+rVV10 gave the changes in a copy's mean energy with coverage within 0.011 eV of this program's on average (2.4% of their mean size), and 0.05 eV at worst."], "search": "At each count the learned potential PET-MAD began 64 to 96 relaxations, of ordered and random arrangements and of changes to the lowest. Another learned potential also ranked the lowest, with short anneals. DFT relaxed up to 4 of each count, and a lower one may exist.", "reaction": "2 CH4(g) + NH3(g) → N(CH3)2* + 2.5 H2(g)", "how_to_read": "A further copy's energy is the mean for those added since the row before. Structures have z from the clean slab's highest atom, and leave out H. Distances between copies leave out H.", "clean_face_in_rev-vdW-DF2": {"sides_Å": [[11.53, 0.0], [-5.77, 9.99]], "repeats_of_its_smallest_cell": 9, "work_function_eV": 4.74, "highest_atoms_Å": "Si 0.06 2.19 -1.44; Si -1.87 5.52 -1.44; Si -3.79 8.85 -1.44; Si 3.90 2.19 -1.44; Si 1.98 5.52 -1.44; Si 0.06 8.85 -1.44; Si 7.75 2.19 -1.44; Si 5.82 5.52 -1.44; Si 3.90 8.85 -1.44; Ni 1.98 1.08 -0.72; Ni 0.06 4.41 -0.73; Ni -1.87 7.74 -0.72; Ni 5.82 1.08 -0.72; Ni 3.90 4.41 -0.72; Ni 1.98 7.74 -0.72; Ni 9.67 1.08 -0.72; Ni 7.75 4.41 -0.72; Ni 5.82 7.74 -0.72; Si 5.82 9.96 0.00; Si 9.67 3.30 0.00; Si 7.75 6.63 0.00; Si -1.87 9.96 0.00; Si 1.98 3.30 0.00; Si 0.06 6.63 0.00; Si 1.98 9.96 0.00; Si 5.82 3.30 0.00; Si 3.90 6.63 0.00"}, "layers": [{"copies": 1, "per_nm²": 0.9, "each_further_copy_eV": {"rev-vdW-DF2": 0.87, "r²SCAN+rVV10": 1.0, "optB88-vdW": 0.78, "RPBE": 1.89, "range": "1.11 eV, 98% of their mean size (0.22 eV without RPBE)", "signs": "agree"}, "in_rev-vdW-DF2": {"copies_by_their_bonds": {"N to 1 Si": 1}, "bonds_to_the_slab_Å": {"N–Si": "1.74"}, "mean_bader_charge_e": -0.71, "work_function_eV": 4.35, "largest_move_of_a_slab_atom_Å": 0.11, "structure_Å": "C 0.20 7.93 2.57; N -0.09 6.71 1.84; C -0.99 5.83 2.57"}}, {"copies": 2, "per_nm²": 1.7, "each_further_copy_eV": {"rev-vdW-DF2": 0.85, "r²SCAN+rVV10": 0.99, "optB88-vdW": 0.73, "RPBE": 1.87, "range": "1.14 eV, 103% of their mean size (0.26 eV without RPBE)", "signs": "agree"}, "mean_of_all_copies_eV": {"rev-vdW-DF2": 0.86, "r²SCAN+rVV10": 1.0, "optB88-vdW": 0.76, "RPBE": 1.88}, "in_rev-vdW-DF2": {"copies_by_their_bonds": {"N to 1 Si": 2}, "bonds_to_the_slab_Å": {"N–Si": "1.74"}, "to_the_nearest_other_copy_Å": "4.65", "mean_bader_charge_e": -0.72, "work_function_eV": 4.11, "largest_move_of_a_slab_atom_Å": 0.12, "structure_Å": "C 1.10 5.85 2.59; N 0.18 6.71 1.85; C -0.15 7.92 2.59; C 6.00 4.58 2.59; N 5.69 3.36 1.86; C 4.76 2.50 2.57"}}, {"copies": 3, "per_nm²": 2.6, "each_further_copy_eV": {"rev-vdW-DF2": 0.89, "r²SCAN+rVV10": 1.07, "optB88-vdW": 0.75, "RPBE": 1.95, "range": "1.20 eV, 103% of their mean size (0.32 eV without RPBE)", "signs": "agree"}, "mean_of_all_copies_eV": {"rev-vdW-DF2": 0.87, "r²SCAN+rVV10": 1.02, "optB88-vdW": 0.75, "RPBE": 1.9}, "in_rev-vdW-DF2": {"copies_by_their_bonds": {"N to 1 Si": 3}, "bonds_to_the_slab_Å": {"N–Si": "1.75"}, "to_the_nearest_other_copy_Å": "4.59", "mean_bader_charge_e": -0.73, "work_function_eV": 3.94, "largest_move_of_a_slab_atom_Å": 0.14, "structure_Å": "C 1.28 6.14 2.59; N 0.07 6.49 1.87; C -1.13 6.15 2.61; C 6.86 2.54 2.60; N 5.93 3.39 1.87; C 5.61 4.61 2.59; C 5.98 11.23 2.61; N 5.69 10.01 1.87; C 4.80 9.13 2.60"}}, {"copies": 4, "per_nm²": 3.5, "each_further_copy_eV": {"rev-vdW-DF2": 1.05, "r²SCAN+rVV10": 1.2, "optB88-vdW": 0.9, "RPBE": 2.35, "range": "1.45 eV, 105% of their mean size (0.30 eV without RPBE)", "signs": "agree"}, "mean_of_all_copies_eV": {"rev-vdW-DF2": 0.92, "r²SCAN+rVV10": 1.07, "optB88-vdW": 0.79, "RPBE": 2.01}, "in_rev-vdW-DF2": {"copies_by_their_bonds": {"N to 1 Si": 4}, "bonds_to_the_slab_Å": {"N–Si": "1.74 to 1.75"}, "to_the_nearest_other_copy_Å": "3.32 to 3.66", "mean_bader_charge_e": -0.73, "work_function_eV": 3.8, "largest_move_of_a_slab_atom_Å": 0.18, "structure_Å": "C 4.71 3.64 2.75; N 5.80 3.22 1.89; C 6.78 2.39 2.56; C 11.74 1.34 2.59; N 11.34 0.16 1.85; C 10.35 -0.63 2.56; C 0.18 7.96 2.55; N 0.17 6.68 1.88; C 0.85 5.65 2.66; C -3.19 5.51 2.72; N -3.67 6.62 1.91; C -3.69 7.87 2.65"}}, {"copies": 5, "per_nm²": 4.3, "each_further_copy_eV": {"rev-vdW-DF2": 1.53, "r²SCAN+rVV10": 1.72, "optB88-vdW": 1.37, "RPBE": 3.12, "range": "1.75 eV, 90% of their mean size (0.35 eV without RPBE)", "signs": "agree"}, "mean_of_all_copies_eV": {"rev-vdW-DF2": 1.04, "r²SCAN+rVV10": 1.2, "optB88-vdW": 0.91, "RPBE": 2.23}, "in_rev-vdW-DF2": {"copies_by_their_bonds": {"N to 1 Si": 5}, "bonds_to_the_slab_Å": {"N–Si": "1.75 to 1.77"}, "to_the_nearest_other_copy_Å": "3.21 to 3.42", "mean_bader_charge_e": -0.74, "work_function_eV": 3.72, "largest_move_of_a_slab_atom_Å": 0.3, "structure_Å": "C 1.61 1.72 2.66; N 1.39 2.95 1.93; C 0.53 3.85 2.68; C -2.38 6.06 2.51; N -3.37 6.87 1.84; C -3.57 8.14 2.50; C 8.38 0.98 2.72; N 7.73 -0.02 1.89; C 6.70 -0.76 2.59; C 6.35 4.28 2.80; N 5.76 3.27 1.95; C 4.80 2.45 2.67; C 3.02 5.88 2.68; N 3.95 6.70 1.93; C 4.47 7.79 2.72"}}, {"copies": 6, "per_nm²": 5.2, "each_further_copy_eV": {"rev-vdW-DF2": 2.34, "r²SCAN+rVV10": 2.47, "optB88-vdW": 2.2, "RPBE": 4.27, "range": "2.07 eV, 73% of their mean size (0.27 eV without RPBE)", "signs": "agree"}, "mean_of_all_copies_eV": {"rev-vdW-DF2": 1.26, "r²SCAN+rVV10": 1.41, "optB88-vdW": 1.12, "RPBE": 2.57}, "in_rev-vdW-DF2": {"copies_by_their_bonds": {"N to 1 Si": 6}, "bonds_to_the_slab_Å": {"N–Si": "1.76"}, "to_the_nearest_other_copy_Å": "3.10", "mean_bader_charge_e": -0.73, "work_function_eV": 3.65, "largest_move_of_a_slab_atom_Å": 0.32, "structure_Å": "C 1.98 5.01 2.40; N 1.79 3.69 1.87; C 0.99 2.86 2.74; C 5.82 5.01 2.40; N 5.64 3.69 1.87; C 4.83 2.86 2.74; C 1.04 10.39 2.90; N 1.75 9.51 2.00; C 2.13 8.28 2.68; C 4.88 10.39 2.90; N 5.60 9.51 2.00; C 5.98 8.28 2.68; C -2.81 10.39 2.90; N -2.09 9.51 2.00; C -1.71 8.28 2.68; C -1.87 5.01 2.40; N -2.05 3.69 1.87; C -2.86 2.86 2.74"}}, {"copies": 7, "per_nm²": 6.1, "each_further_copy_eV": {"rev-vdW-DF2": 4.22, "r²SCAN+rVV10": 4.37, "optB88-vdW": 4.11, "RPBE": 6.25, "range": "2.14 eV, 45% of their mean size (0.26 eV without RPBE)", "signs": "agree"}, "mean_of_all_copies_eV": {"rev-vdW-DF2": 1.68, "r²SCAN+rVV10": 1.83, "optB88-vdW": 1.55, "RPBE": 3.1}, "in_rev-vdW-DF2": {"copies_by_their_bonds": {"N to 1 Si": 7}, "bonds_to_the_slab_Å": {"N–Si": "1.73 to 1.79"}, "to_the_nearest_other_copy_Å": "2.83 to 3.10", "mean_bader_charge_e": -0.74, "work_function_eV": 3.47, "largest_move_of_a_slab_atom_Å": 0.34, "structure_Å": "C 0.73 9.97 2.40; N 1.99 10.17 1.75; C 3.00 9.44 2.47; C -5.68 10.42 2.96; N -5.35 9.53 1.87; C -4.54 8.40 2.27; C 3.03 1.82 2.25; N 3.52 0.48 1.95; C 3.78 -0.28 3.15; C 3.16 5.04 2.59; N 3.76 6.27 2.09; C 4.37 6.97 3.21; C -2.45 2.77 2.92; N -1.44 3.21 1.98; C -0.25 3.67 2.66; C 6.74 4.89 2.38; N 6.14 3.61 2.03; C 5.81 2.87 3.23; C -1.71 6.41 2.55; N -0.40 6.73 2.02; C 0.60 6.78 3.07"}}, {"copies": 8, "per_nm²": 6.9, "mean_of_all_copies_eV": {"rev-vdW-DF2": 2.26, "r²SCAN+rVV10": 2.42, "optB88-vdW": 2.15, "RPBE": 3.82}, "in_rev-vdW-DF2": {"copies_by_their_bonds": {"N to 1 Si": 7, "N to 1 Ni and 1 Si": 1}, "bonds_to_the_slab_Å": {"N–Ni": "2.09", "N–Si": "1.74 to 1.84"}, "to_the_nearest_other_copy_Å": "2.73 to 2.87", "mean_bader_charge_e": -0.74, "work_function_eV": 3.32, "largest_move_of_a_slab_atom_Å": 1.07, "structure_Å": "C 6.49 4.03 3.04; N 6.02 3.04 2.12; C 5.86 1.81 2.84; C 7.78 6.60 3.43; N 7.17 7.18 2.25; C 6.04 7.96 2.74; C -1.66 4.09 3.86; N -1.56 4.64 2.50; C -1.02 5.99 2.59; C -3.83 10.30 2.15; N -2.50 9.79 2.00; C -1.99 9.30 3.27; C 8.57 2.06 1.99; N 9.77 2.17 1.17; C 10.93 1.75 1.96; C 4.43 5.66 2.19; N 3.58 6.59 1.51; C 2.24 6.39 1.96; C 3.09 9.18 2.86; N 2.00 9.25 1.92; C 0.77 8.92 2.58; C 3.28 2.68 2.60; N 2.16 3.30 1.97; C 1.31 3.76 3.03"}}], "denser_layers": "With 9 copies DFT's relaxations left no such layer: a copy rose out of contact with the slab (1 start); two copies came within bonding distance (1 start). Beyond 7 in the cell further copies bind over 3.5 eV more weakly than a lone one in rev-vdW-DF2, so those rows are forced packings. A real layer may saturate well before that, or take up more by rebuilding the face further.", "whether_the_methods_agree_on_further_copies": {"margin_eV": 0.05, "on_each_member's_sign": {"agree": 7, "disagree": 0}, "on_each_pair's_order": {"agree": 18, "disagree": 0, "too_close_to_tell": 3}}, "doubts": ["Some of these results are doubtful; see the notes after them."], "notes_on_the_results": {"doubts": ["With 8 in the cell, atoms of the slab move by up to 1.1 Å, which the listed structures don't show. So those energies include a lifting of atoms or a rebuilding of the face, which wasn't searched for itself. They can lie several eV a cell above the lowest, so no further copy's energy is listed between such a row and the next."]}, "run_times": ["a search for a fragment's layers with the learned potential PET-MAD (189 atoms): 6,676 s on 16 vCPUs (AMD EPYC).", "anneals by molecular dynamics, and relaxations with a learned potential, and not DFT, 9 runs (117 to 189 atoms): 36 to 139 s each on one shared H100.", "relaxations with a learned potential, and not DFT, 9 runs (117 to 189 atoms): 1 to 3 s each on one shared H100.", "rev-vdW-DF2 relaxation of a slab in our DFT code, 35 runs (108 to 189 atoms): 33 to 1,500 s each on 16 vCPUs (AMD EPYC, Intel Xeon).", "rev-vdW-DF2 single point on a slab in our DFT code, with a search for lower electronic states, 10 runs (108 to 180 atoms): 26 to 709 s each on 16 vCPUs (AMD EPYC, Intel Xeon).", "r²SCAN+rVV10 single point on a slab in our DFT code, with a search for lower electronic states, 9 runs (108 to 180 atoms): 128 to 989 s each on 16 vCPUs (AMD EPYC, Intel Xeon).", "optB88-vdW single point on a slab in our DFT code, with a search for lower electronic states, 9 runs (108 to 180 atoms): 47 to 218 s each on 16 vCPUs (AMD EPYC, Intel Xeon).", "RPBE single point on a slab in our DFT code, with a search for lower electronic states, 9 runs (108 to 180 atoms): 40 to 159 s each on 16 vCPUs (AMD EPYC, Intel Xeon)."]}